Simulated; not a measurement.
{"material": "amorphous Al₀.₅Hf₀.₅O₁.₀₇N₀.₄₆ on GaN", "family": "amorphous insulators on GaN and silicon carbide", "design": {"channel": "GaN", "host": "Al", "guest": "Hf", "share": 0.5, "nitrogen": 0.3}, "what": "one cell of amorphous Al₀.₅Hf₀.₅O₁.₀₇N₀.₄₆", "formula": "Al22Hf22N20O47", "method": "Quenched from the melt with the learned potential PET-MAD, which also gave the vibrations, and relaxed with its cell in r²SCAN (our DFT code). The gap with vibrations is from one snapshot, so its difference from the gap at rest is noisy. A gap is at Γ. It passes over one filled level for every 20 anions, and up to as many empty ones that are spread over fewer than ten atoms. The optical permittivity is from r²SCAN in VASP.", "check_against_measurements": {"summary": "Barriers for holes were compared with 18 photoemission values from three groups, mostly of simple oxides on GaN. A change of insulator within one group's values was 0.63 eV off, against 1.03 eV for predicting no change, but among the metal oxides alone it was hardly better than predicting no change. Barriers for electrons failed the same check (1.6 eV off, no better than no change), and oxynitrides, the interface's own dipole and the other properties are unchecked.", "properties": {"barrier for holes": {"bar": "missed, with an error in a change of 0.63 eV, where 0.5 was allowed and predicting no change gives 1.03", "least_change_taken_as_resolved": "0.65 eV"}}, "failed": {"barrier for electrons": "an error in a change of 1.63 eV, against a bar of 0.50 and 1.60 for predicting no change"}}, "known_limit": "Against 12 measured cases on GaN and SiC, ten of this method's conduction edges were within about 0.8 eV, as often high as low. MgO's was about 3 eV too low, and that of an oxide of Al and Ti 1.5 eV too high. So a change in the barrier for electrons between insulators was no better than predicting none.", "caveats": ["By our own rule, a cell is partly crystallised if its cations' strongest Bragg peak is over half a perfect crystal's. Glassy ones have 0.15 to 0.4 of it, and some lie between.", "The hybrid's gaps of these glasses can miss those of real films by about 2 eV either way. Silica's is 9.9 eV against a measured 8.9 (Afanas'ev and Stesmans, 2000), and MgO's barriers on GaN are 2.3 eV for holes and 0.1 for electrons, against a measured 1.2 and 2.8 (Supardan and colleagues, 2019)."], "quench_ps": 14.1, "partly_crystallised": false, "density_g_cm3": 6.701, "optical_permittivity_zz": 4.094, "gap_ev": {"r2scan": 3.643, "hse06": 4.476, "dielectric_dependent_pbe0": 5.164, "dielectric_dependent_pbe0_with_vibrations": 4.872}, "cations": {"Al": {"anions_around": 4.5, "median_bond_angstrom": 1.844}, "Hf": {"anions_around": 5.909, "median_bond_angstrom": 2.116}}, "largest_force_left_ev_angstrom": 0.05, "structure_from_learned_potential": {"lattice_angstrom": [[11.122, 0.0, 0.0], [0.0, 11.122, 0.0], [0.0, 0.0, 11.122]], "sites_fractional": [["Hf", 0.7203, 0.4962, 0.7874], ["O", 0.5116, 0.597, 0.3589], ["O", 0.2651, 0.6057, 0.4684], ["Hf", 0.4688, 0.3731, 0.2828], ["Al", 0.9172, 0.138, 0.3802], ["Hf", 0.0292, 0.8355, 0.8465], ["O", 0.4001, 0.06, 0.5367], ["Al", 0.3356, 0.7651, 0.044], ["Al", 0.6887, 0.8434, 0.1159], ["O", 0.2856, 0.9909, 0.7285], ["Al", 0.1995, 0.5059, 0.3595], ["O", 0.2969, 0.9378, 0.0147], ["Hf", 0.9802, 0.9462, 0.1482], ["Al", 0.4924, 0.6958, 0.2364], ["Al", 0.5031, 0.5002, 0.0086], ["Al", 0.5603, 0.0101, 0.5742], ["O", 0.8691, 0.2648, 0.481], ["Hf", 0.2429, 0.8801, 0.3117], ["Al", 0.6132, 0.771, 0.6065], ["O", 0.2809, 0.2562, 0.4098], ["O", 0.2065, 0.6643, 0.0577], ["O", 0.1052, 0.579, 0.2516], ["N", 0.6181, 0.9143, 0.9747], ["Hf", 0.9553, 0.4631, 0.236], ["O", 0.3228, 0.0378, 0.2908], ["O", 0.6173, 0.79, 0.2482], ["Al", 0.9849, 0.2328, 0.1009], ["N", 0.318, 0.4697, 0.2479], ["O", 0.5173, 0.6252, 0.6025], ["N", 0.7146, 0.3336, 0.8659], ["O", 0.5747, 0.0584, 0.1895], ["O", 0.8536, 0.3542, 0.124], ["N", 0.4206, 0.7707, 0.8975], ["Hf", 0.399, 0.2404, 0.5517], ["Hf", 0.4093, 0.6325, 0.7595], ["Hf", 0.2041, 0.1961, 0.245], ["O", 0.944, 0.3815, 0.7113], ["O", 0.3152, 0.7652, 0.6766], ["N", 0.3592, 0.4116, 0.9763], ["O", 0.2363, 0.8549, 0.4859], ["Al", 0.1625, 0.1012, 0.7433], ["O", 0.5106, 0.2145, 0.3775], ["O", 0.0238, 0.5797, 0.6132], ["N", 0.083, 0.8366, 0.2444], ["Hf", 0.4111, 0.9588, 0.8637], ["Hf", 0.8973, 0.2216, 0.7921], ["O", 0.7217, 0.1584, 0.0569], ["O", 0.1257, 0.4316, 0.9137], ["Hf", 0.2751, 0.3612, 0.8166], ["O", 0.4327, 0.2943, 0.73], ["Al", 0.4789, 0.0705, 0.3145], ["N", 0.973, 0.8047, 0.02], ["O", 0.7152, 0.7114, 0.0269], ["Al", 0.5858, 0.728, 0.9203], ["N", 0.857, 0.5258, 0.3805], ["O", 0.1055, 0.9893, 0.8703], ["Hf", 0.1649, 0.7015, 0.6082], ["N", 0.8674, 0.585, 0.859], ["O", 0.4898, 0.8596, 0.5737], ["N", 0.4823, 0.1479, 0.9448], ["O", 0.045, 0.8396, 0.6378], ["N", 0.0982, 0.3399, 0.1675], ["N", 0.7213, 0.9337, 0.5942], ["Al", 0.3412, 0.9124, 0.5957], ["N", 0.7978, 0.9306, 0.2035], ["N", 0.2771, 0.517, 0.7219], ["O", 0.7442, 0.133, 0.3534], ["O", 0.4769, 0.6381, 0.089], ["O", 0.9097, 0.1369, 0.2134], ["Al", 0.5897, 0.066, 0.0343], ["Hf", 0.5808, 0.2019, 0.79], ["Al", 0.1433, 0.2599, 0.4913], ["Hf", 0.9183, 0.9648, 0.6145], ["N", 0.1113, 0.0893, 0.1218], ["O", 0.7035, 0.7328, 0.476], ["Al", 0.4405, 0.2764, 0.0389], ["Hf", 0.0295, 0.5273, 0.7954], ["O", 0.4471, 0.4092, 0.4838], ["Al", 0.1904, 0.0587, 0.9845], ["O", 0.575, 0.9837, 0.4077], ["Al", 0.8646, 0.6715, 0.9983], ["O", 0.6442, 0.762, 0.765], ["O", 0.8746, 0.896, 0.7881], ["O", 0.2172, 0.2329, 0.6354], ["Al", 0.0696, 0.7028, 0.1434], ["Hf", 0.6985, 0.9396, 0.7937], ["O", 0.3715, 0.2383, 0.1761], ["Al", 0.7492, 0.0915, 0.1996], ["O", 0.3604, 0.7852, 0.2129], ["N", 0.5684, 0.3746, 0.1017], ["Hf", 0.2174, 0.4732, 0.0921], ["O", 0.5927, 0.1914, 0.5928], ["O", 0.0777, 0.1541, 0.3901], ["O", 0.6478, 0.4004, 0.3491], ["O", 0.9607, 0.2073, 0.9493], ["Hf", 0.7286, 0.8978, 0.3898], ["O", 0.7296, 0.4642, 0.5932], ["O", 0.9, 0.9838, 0.4324], ["O", 0.9396, 0.5982, 0.1165], ["Al", 0.7186, 0.3199, 0.0392], ["Hf", 0.9371, 0.4425, 0.5269], ["Al", 0.4186, 0.5638, 0.4896], ["N", 0.5649, 0.5623, 0.8669], ["N", 0.0032, 0.112, 0.6817], ["O", 0.2244, 0.1783, 0.8771], ["Hf", 0.6854, 0.2638, 0.4562], ["O", 0.753, 0.1151, 0.7829], ["N", 0.0856, 0.4059, 0.4333], ["N", 0.5385, 0.0206, 0.7465], ["O", 0.1182, 0.6877, 0.7989], ["Hf", 0.691, 0.5547, 0.4393]]}, "structure_after_r2scan": {"lattice_angstrom": [[11.147, -0.058, -0.006], [-0.058, 11.151, -0.025], [-0.006, -0.025, 11.069]], "sites_fractional": [["Hf", 0.7203, 0.4975, 0.7872], ["O", 0.5125, 0.5946, 0.3572], ["O", 0.2671, 0.6052, 0.4687], ["Hf", 0.4694, 0.3729, 0.2819], ["Al", 0.9169, 0.1382, 0.3813], ["Hf", 0.0262, 0.8349, 0.8455], ["O", 0.3996, 0.0599, 0.5377], ["Al", 0.3352, 0.7663, 0.0439], ["Al", 0.6884, 0.8439, 0.116], ["O", 0.2841, 0.9914, 0.7283], ["Al", 0.2002, 0.505, 0.3601], ["O", 0.2953, 0.9377, 0.0147], ["Hf", 0.9805, 0.946, 0.1497], ["Al", 0.492, 0.695, 0.2367], ["Al", 0.504, 0.4999, 0.0098], ["Al", 0.5587, 0.0094, 0.5737], ["O", 0.8687, 0.2652, 0.4801], ["Hf", 0.244, 0.8805, 0.3111], ["Al", 0.6135, 0.7725, 0.6047], ["O", 0.2801, 0.2564, 0.4111], ["O", 0.2063, 0.6653, 0.057], ["O", 0.1081, 0.5782, 0.2504], ["N", 0.6195, 0.9142, 0.9742], ["Hf", 0.9568, 0.4624, 0.236], ["O", 0.322, 0.0385, 0.2909], ["O", 0.6162, 0.7911, 0.2484], ["Al", 0.9863, 0.2322, 0.1004], ["N", 0.318, 0.4667, 0.2492], ["O", 0.5171, 0.6261, 0.6015], ["N", 0.7146, 0.3353, 0.8661], ["O", 0.5752, 0.0569, 0.1892], ["O", 0.8542, 0.3544, 0.1243], ["N", 0.4227, 0.7724, 0.8997], ["Hf", 0.3987, 0.24, 0.5519], ["Hf", 0.4108, 0.6347, 0.7586], ["Hf", 0.2042, 0.1988, 0.2453], ["O", 0.942, 0.383, 0.7125], ["O", 0.3138, 0.7663, 0.6791], ["N", 0.36, 0.4097, 0.9773], ["O", 0.2363, 0.8538, 0.4855], ["Al", 0.1619, 0.1009, 0.744], ["O", 0.51, 0.2142, 0.3768], ["O", 0.0267, 0.5787, 0.6133], ["N", 0.0836, 0.8367, 0.2446], ["Hf", 0.41, 0.9596, 0.8637], ["Hf", 0.8967, 0.2222, 0.7915], ["O", 0.7211, 0.1592, 0.0576], ["O", 0.1274, 0.4322, 0.9121], ["Hf", 0.276, 0.3622, 0.8167], ["O", 0.4333, 0.2927, 0.7308], ["Al", 0.4782, 0.0703, 0.3131], ["N", 0.9731, 0.8048, 0.0211], ["O", 0.7153, 0.7118, 0.0283], ["Al", 0.5873, 0.7288, 0.9205], ["N", 0.8589, 0.5266, 0.3814], ["O", 0.1039, 0.9878, 0.8706], ["Hf", 0.1648, 0.7029, 0.6076], ["N", 0.8681, 0.5865, 0.8591], ["O", 0.4882, 0.8588, 0.5758], ["N", 0.4828, 0.1461, 0.9446], ["O", 0.0442, 0.84, 0.6359], ["N", 0.0992, 0.3403, 0.1651], ["N", 0.7188, 0.9329, 0.5919], ["Al", 0.3407, 0.9124, 0.596], ["N", 0.7984, 0.9315, 0.2024], ["N", 0.281, 0.5169, 0.7212], ["O", 0.7428, 0.1298, 0.3548], ["O", 0.4762, 0.6363, 0.0901], ["O", 0.9093, 0.1391, 0.2141], ["Al", 0.5902, 0.0655, 0.0341], ["Hf", 0.5805, 0.2016, 0.7898], ["Al", 0.1423, 0.26, 0.4919], ["Hf", 0.9183, 0.9637, 0.6138], ["N", 0.1095, 0.0904, 0.1222], ["O", 0.7025, 0.7324, 0.4738], ["Al", 0.441, 0.2752, 0.0383], ["Hf", 0.0293, 0.5279, 0.7964], ["O", 0.4483, 0.4084, 0.4842], ["Al", 0.1892, 0.0581, 0.9851], ["O", 0.5706, 0.9825, 0.4072], ["Al", 0.8641, 0.6718, 0.0001], ["O", 0.6445, 0.7619, 0.764], ["O", 0.8729, 0.8964, 0.7871], ["O", 0.2167, 0.2336, 0.6364], ["Al", 0.0701, 0.7021, 0.144], ["Hf", 0.6977, 0.9402, 0.7944], ["O", 0.3721, 0.2373, 0.1757], ["Al", 0.7502, 0.0916, 0.1995], ["O", 0.361, 0.7851, 0.2141], ["N", 0.5688, 0.3742, 0.1016], ["Hf", 0.2186, 0.4741, 0.0928], ["O", 0.594, 0.1915, 0.5927], ["O", 0.0772, 0.1541, 0.3896], ["O", 0.6486, 0.3992, 0.3486], ["O", 0.9597, 0.2069, 0.9482], ["Hf", 0.7251, 0.8994, 0.3899], ["O", 0.7304, 0.4661, 0.5938], ["O", 0.8995, 0.9844, 0.4319], ["O", 0.9401, 0.5981, 0.1173], ["Al", 0.7189, 0.32, 0.0395], ["Hf", 0.9383, 0.4433, 0.5266], ["Al", 0.4197, 0.5621, 0.4888], ["N", 0.5664, 0.5626, 0.8681], ["N", 0.003, 0.1122, 0.6813], ["O", 0.2248, 0.1773, 0.8781], ["Hf", 0.6848, 0.2627, 0.4547], ["O", 0.7527, 0.1158, 0.783], ["N", 0.0851, 0.4047, 0.4317], ["N", 0.5383, 0.0205, 0.7463], ["O", 0.1166, 0.6889, 0.7986], ["Hf", 0.6928, 0.5541, 0.4391]]}, "run_times": ["r²SCAN and HSE06 on the channel's crystal in our DFT code (4 atoms): 11 s on 16 vCPUs (Intel Xeon).", "melt, quench and vibrations of the glass with PET-MAD, 6 runs (111 atoms): 2,237 to 5,123 s each on 4 vCPUs (AMD EPYC).", "r²SCAN relaxation of the glass in our DFT code, 6 runs (111 atoms): 168 to 415 s each on 16 vCPUs (AMD EPYC, Intel Xeon).", "levels of the glass in our DFT code, once with HSE06 and twice with dielectric-dependent PBE0, 6 runs (111 atoms): 306 to 1,129 s each on 16 vCPUs (AMD EPYC, Intel Xeon).", "melt and quench of the insulator on the channel with PET-MAD, 10 runs (297 atoms): 852 to 1,817 s each on 16 vCPUs (AMD EPYC, Intel Xeon).", "r²SCAN relaxation of the stack in our DFT code, 10 runs (387 atoms): 419 to 1,019 s each on 16 vCPUs (AMD EPYC, Intel Xeon)."]}